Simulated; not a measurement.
{"formula": "Nb9MoO25", "space_group": "C2", "property": "effective masses", "method": {"name": "HSE06 without spin–orbit coupling or phonons, as the bare bands' conductivity masses, averaged over each edge's carriers at 300 K", "program": "dft", "known_error": "We have no test on magnets or on bands so narrow or on so narrow a gap, and in our tests on 15 crystals without moments and with gaps over 1 eV, HSE06's electron masses were typically 10% from the measured ones, while holes' are less sure."}, "notes": ["Coordinates of k are in the reciprocal axes of the conventional cell.", "The remaining notes are on the crystal's structure and ground state.", "r²SCAN+U can choose the wrong magnetic order, or give one to a crystal that really has none."], "caution": "Some of these results are doubtful; see the notes after them.", "values": {"electron_mass_mₑ": 0.8, "electron_mass_in_the_lightest_direction_mₑ": 0.44, "electron_mass_in_the_heaviest_direction_mₑ": 1.4, "electron_density_of_states_mass_mₑ": 0.58, "effective_density_of_conduction_states_at_300_K_per_cm3": 1.1e+19, "hole_mass_mₑ": 13, "hole_mass_in_the_lightest_direction_mₑ": 6.0, "hole_mass_in_the_heaviest_direction_mₑ": 27, "hole_density_of_states_mass_mₑ": 5.2, "effective_density_of_valence_states_at_300_K_per_cm3": 3e+20}, "structure": {"cell": {"a": 22.481, "b": 3.821, "c": 15.897, "beta": 135}, "sites": [["Nb", "2a", 0, 0, 0], ["Nb", "4c", 0.0971, 0.9725, 0.3181], ["Nb", "4c", 0.124, 0.9639, 0.807], ["Nb", "4c", 0.183, 0.476, 0.559], ["Nb", "4c", 0.2209, 0.9678, 0.1238], ["Mo", "2b", 0, 0.2199, 0.5], ["O", "2a", 0, 0.479, 0], ["O", "4c", 0.0154, 0.9693, 0.7365], ["O", "4c", 0.0498, 0.9753, 0.1672], ["O", "4c", 0.0568, 0.4707, 0.4827], ["O", "4c", 0.074, 0.9693, 0.6308], ["O", "4c", 0.1112, 0.472, 0.3634], ["O", "4c", 0.1173, 0.9722, 0.0675], ["O", "4c", 0.1484, 0.4675, 0.8072], ["O", "4c", 0.1588, 0.9724, 0.5104], ["O", "4c", 0.1768, 0.9683, 0.9636], ["O", "4c", 0.2132, 0.9711, 0.39], ["O", "4c", 0.2211, 0.4701, 0.7057], ["O", "4c", 0.2478, 0.9681, 0.859]], "relaxed_in": "r²SCAN+U (U = 2.7 eV on Mo)", "starting_structure": "a guess, made by putting other elements into another crystal's structure, and relaxing or resizing it with learned potentials"}, "ground_state": {"method": "r²SCAN+U", "program": "dft", "energy_above_hull_meV_per_atom": 15, "magnetic_order": "ferromagnetic"}, "notes_on_the_results": {"notes": ["Electrons at 300 K, from the DFT code's levels in HSE06, without spin–orbit coupling, which isn't set up here for magnets. The sums are on a k-mesh of 2,448 points, calculated only where there are carriers. HSE06's levels were found at 171 distinct points, and give a gap of 0.10 eV. The electrons lie in one valley at Γ.", "Over all their valleys, the conductivity mass is 0.44 mₑ along b, 1.38 at 11° from the normal to the bc plane and 1.39 at 11° from c, with a harmonic mean of 0.80. The density-of-states mass is 0.58 mₑ, and so the complexity factor is 0.6, which is that mass over the conductivity mass's harmonic mean in all three directions, both unrounded, to the power 3/2. Among the calculated states within 0.1 eV of the edge, the next band of its spin lies at least 0.16 eV higher at the same wavevector. At the centre of the edge's valley, the two are 0.40 eV apart.", "The electrons' edge is of the majority spin. The density-of-states mass is that of one band with both spins which would hold as many carriers. The masses are averaged over any magnetic domains, with the moments held in their order, which a real crystal may have lost at 300 K.", "The least direct gap is only 0.14 eV. Light masses often go nearly as that gap, and then share HSE06's error in it. Their mean at 300 K can be well above the mass at the edge itself.", "Holes at 300 K, from the DFT code's levels in HSE06, without spin–orbit coupling, which isn't set up here for magnets. The sums are on a k-mesh of 864 points, calculated only where there are carriers. HSE06's levels were found at 340 distinct points, and give a gap of 0.10 eV. The holes lie in one valley at the zone-boundary point k = (1, 0, −1).", "Over all their valleys, the conductivity mass is 6.04 mₑ along b, 27.2 at 8° from the normal to the ab plane and 27.4 at 8° from a, with a harmonic mean of 12.6. The density-of-states mass is 5.22 mₑ, and so the complexity factor is 0.3, which is that mass over the conductivity mass's harmonic mean in all three directions, both unrounded, to the power 3/2. Among the calculated states within 0.1 eV of the edge, the next band of its spin lies at least 3.37 eV lower at the same wavevector.", "HSE06 can misplace one valley, or one part of a long or heavy one, against another by 0.1 eV. The assured values, the least that such an error leaves, are 3.67 mₑ for the density-of-states mass and 0.3 for the complexity factor, with no valley beyond 0.2 eV moved towards the edge. They also allow for a tilt of the band by up to 0.1 eV between the edge and states far from it. Within such an error, in any valley, the conductivity mass is about 6.56 to 12.6 mₑ as the harmonic mean, 3.15 to 6.04 in the lightest direction and 14.5 to 27.4 in the heaviest.", "The holes' edge is of the majority spin. The density-of-states mass is that of one band with both spins which would hold as many carriers. The masses are averaged over any magnetic domains, with the moments held in their order, which a real crystal may have lost at 300 K.", "HSE06 can hold up moments and open a false gap in a compound of a 4d or 5d metal that is really a metal, as many ruthenates and molybdates are.", "Real carriers in bands so narrow often hop as small polarons, which are left out.", "The remaining notes are on the crystal's structure and ground state.", "The ground state's Fermi level lies about 0.2 eV above a gap of about 2.7 eV, with 1 electron between them for every 35 atoms. A functional without exact exchange, or a high symmetry, can spread out a carrier that the real crystal traps.", "The crystal comes out as a metal with its U, which suits insulators: a U favours moments, and an order of charges or orbitals that would open a gap can be missed."]}, "run_times": {"this_property": ["HSE06 single point with band energies, 70 runs (35 atoms, 48 k-points, spin-polarised): from 3.5 min to 7.8 min (both of those: bands at 8 k-points) on 32 vCPUs, summing to 5.1 h.", "PBEsol+U single point, 2 runs (35 atoms, 5 k-points, spin-polarised): 20 s each on 4 vCPUs (AMD EPYC).", "PBEsol+U search for the lowest filling of the orbitals (35 atoms, 5 k-points, spin-polarised, light settings): 45 s on 4 vCPUs (AMD EPYC).", "HSE06 single point with band energies, unfinished (35 atoms, 48 k-points, bands at 11 k-points, spin-polarised): 10 h on 32 vCPUs (AMD EPYC).", "Together these used 482 vCPU-hours."]}}